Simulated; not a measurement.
{"formula": "SrAg10Zn2", "space_group": "Fmmm", "property": "relaxed structure and formation energy", "method": {"name": "r²SCAN", "program": "dft", "known_error": "On alloys and other crystals with few anions or none in our tests, it missed measured formation enthalpies by 0.05 eV per atom and volumes by 1.5% on average. Its competing phases and elements may have used any of our builds. Put on one zero, their energies agreed within 0.13 meV per atom in nine of ten, but about one magnetic run in fifty ended in another state."}, "notes": ["A learned potential took the relaxation's first steps, and DFT finished it. No distortion of lower symmetry was looked for, except any that an order of spins or orbitals brings, so the crystal may be unstable against one.", "The hull is built from a list of measured and predicted phases of these elements, in the same method. Most of those were relaxed by a learned potential and then loosely by DFT, which in a few left the potential's cell as it was.", "In our tests the cohesive energies of 22 transition metals missed by 0.4 eV per atom on average, and a compound carries its elements' errors in proportion.", "The states at the Fermi level are averaged over about 0.1 eV.", "A label such as Ag1 counts that element's sites, in the structure's order.", "The formation energy is relative to fcc Sr (ferromagnetic in r²SCAN, unlike the real metal; the moments lower that metal by about 8 meV per Sr atom), fcc Ag and hcp Zn.", "Our list of phases has no other structure of this formula, so none was compared."], "structure": {"cell": {"a": 5.379, "b": 13.266, "c": 13.572}, "sites": [["Sr", "4a", 0, 0, 0], ["Ag", "8e", 0.25, 0.25, 0], ["Ag", "16m", 0, 0.1085, 0.3842], ["Ag", "16m", 0, 0.1737, 0.1781], ["Zn", "8d", 0.25, 0, 0.25]], "relaxed_in": "r²SCAN", "before_relaxation": {"source": "a calculated one from the Alexandria database", "space_group": "Fmmm", "cell": {"a": 5.441, "b": 13.383, "c": 13.767}, "sites": [["Sr", "4a", 0, 0, 0], ["Ag", "8e", 0.25, 0.25, 0], ["Ag", "16m", 0, 0.1081, 0.3847], ["Ag", "16m", 0, 0.1733, 0.1779], ["Zn", "8d", 0.25, 0, 0.25]]}}, "values": {"formation_energy_eV_per_atom": -0.099, "energy_above_hull_meV_per_atom": 11, "cohesive_energy_eV_per_atom": 2.67, "band_gap_eV": 0.0, "states_at_fermi_level_per_eV_per_atom": 0.28, "unenhanced_sommerfeld_coefficient_mJ_per_K2_per_mol_of_atoms": 0.67, "density_g_per_cm3": 8.9, "volume_Å3_per_atom": 18.62, "magnetic_order": "none", "dimensions_of_bonding": 3, "is_polar": false, "nearest_neighbours_Å": {"Ag–Zn": 2.68, "Ag–Ag": 2.69, "Sr–Ag": 3.34}, "neighbours": {"Sr": "16 Ag (4 at 3.34, 8 at 3.43 and 4 at 3.58 Å) and 4 Zn at 3.65 Å", "Ag1": "10 Ag (2 at 2.69, 4 at 2.79 and 4 at 2.95 Å) and 2 Sr at 3.58 Å [icosahedron]", "Ag2": "2 Zn at 2.68 Å, 8 Ag at 2.79 to 3.14 Å and 2 Sr at 3.43 Å [distorted icosahedron]", "Ag3": "11 Ag at 2.81 to 3.37 Å, 2 Zn at 2.84 Å and 1 Sr at 3.34 Å", "Zn": "8 Ag (4 at 2.68 and 4 at 2.84 Å), 2 Zn at 2.69 Å and 2 Sr at 3.65 Å [icosahedron]"}, "lowest_mixture_of_other_formulas": [{"formula": "SrAg9Zn3", "space_group": "C2/m", "share_of_atoms": 0.667, "formation_energy_eV_per_atom": -0.123, "structure_is_from": "Alexandria"}, {"formula": "Ag", "share_of_atoms": 0.179}, {"formula": "SrAg5", "space_group": "P6/mmm", "share_of_atoms": 0.154, "formation_energy_eV_per_atom": -0.181, "structure_is_from": "the Materials Project"}], "energy_above_that_mixture_meV_per_atom": 11}, "notes_on_the_results": {"notes": ["The relaxed crystal is itself among the listed phases, one from Alexandria.", "No lower state came from starting with parallel spins."]}, "run_times": {"relaxation_and_ground_state": ["The learned potential PET-MAD, first guess at the structure, which DFT may not use (13 atoms): 17 s on 4 vCPUs (Intel Xeon).", "r²SCAN single point, 2 runs (13 atoms): 19 s (160 k-points, light settings) and 27 s (45 k-points, spin-polarised) on 4 vCPUs (Intel Xeon).", "r²SCAN single point, 3 runs (13 atoms): from 11 s (160 k-points, spin-polarised, light settings) to 16 s (360 k-points) on 16 vCPUs (Intel Xeon), summing to 40 s.", "r²SCAN relaxation, 2 runs (13 atoms, 4 steps): 11 s (160 k-points) and 44 s (360 k-points) on 16 vCPUs (Intel Xeon).", "r²SCAN single point with band energies (13 atoms, 180 k-points, bands at 160 k-points): 24 s on 16 vCPUs (Intel Xeon).", "Together these used 36 vCPU-minutes."]}}